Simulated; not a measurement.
{"formula": "Sb8Te9", "space_group": "R-3m", "property": "electron–phonon coupling and superconductivity", "method": {"name": "An attempt at harmonic phonons and their coupling to the electrons by linear response in PBEsol, with spin–orbit coupling", "program": "dft", "known_error": "In our tests on 11 heavy superconductors it gave 0.4 to 3.4 times the measured transition temperatures, and typically 0.8 times."}, "notes": ["It's in PBEsol since we don't run r²SCAN's linear response with spin–orbit coupling."], "caution": "Some of these results are doubtful; see the notes after them.", "values": {"electron_phonon_coupling_lambda": null, "superconducting_temperature_K": null}, "structure": {"cell": {"a": 4.293, "c": 103.94}, "sites": [["Sb", "6c", 0, 0, 0.1179], ["Sb", "6c", 0, 0, 0.174], ["Sb", "6c", 0, 0, 0.3523], ["Sb", "6c", 0, 0, 0.4133], ["Te", "3a", 0, 0, 0], ["Te", "6c", 0, 0, 0.0637], ["Te", "6c", 0, 0, 0.2343], ["Te", "6c", 0, 0, 0.2981], ["Te", "6c", 0, 0, 0.4676]], "relaxed_in": "r²SCAN+rVV10", "starting_structure": "a measured one from the Crystallography Open Database"}, "ground_state": {"method": "r²SCAN+rVV10", "program": "dft", "energy_above_hull_meV_per_atom": 0, "magnetic_order": "none"}, "notes_on_the_results": {"notes": ["No value is given. On its mesh of k-points, and without spin–orbit coupling, PBEsol gives it a gap of about 0.1 eV, so the linear response wasn't started. The crystal may be a semiconductor, or a semimetal whose small pockets that mesh misses.", "The run wasn't on the structure given, but on the one to which it relaxes again in PBEsol without dispersion forces or spin–orbit coupling.", "The remaining notes are on the crystal's structure and ground state.", "The ground state's bands, in r²SCAN+rVV10, touch or overlap only slightly, and that functional can close a real gap.", "Spin–orbit coupling takes the ground state's density of states at the Fermi level from 0.01 to 0.03 per eV per atom."]}, "run_times": {"this_property": ["PBEsol single point (17 atoms, 49 k-points): 8 s on 4 vCPUs (AMD EPYC).", "PBEsol relaxation, 2 runs (17 atoms): 8 s (49 k-points, 7 steps) and 8 s (100 k-points, 4 steps) on 16 vCPUs.", "Together these used 4.8 vCPU-minutes."]}}